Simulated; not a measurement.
{"formula": "Ag2CdZn3Ga2S8", "space_group": "P1", "property": "point defect", "of": {"defect": "Si on Ga's site", "site": ["Ga", "1a", 0.985, 0.9879, 0.5137]}, "method": {"name": "r²SCAN supercell at one k-point, searched from several starting structures in PBEsol, corrected for its size, and set against HSE06's band edges", "program": "VASP 6.6.1, with our DFT code for the band edges and the permittivity, and pydefect 0.10.1 for the correction", "known_error": "Twenty donors' levels were 0.15 eV from measured ones on average, but the seven deeper than 0.1 eV were 0.4 off and the worst 1.4; formation energies were 0.5 eV off for Schottky and Frenkel pairs, nearly all in halides, and a like calculation of neutral oxygen vacancies was 0.8 eV off."}, "notes": ["Charges from +1 to −1 were calculated, in a supercell of 64 atoms whose images lie 12.2 Å apart. There, at one mean-value k-point, away from Γ, VASP relaxed eleven defect structures with PBEsol, and then, with r²SCAN, the best at each charge that the defect held. A relaxation stops, often at its first step in the second functional, once it is predicted to gain under 4 meV more in the first or 8 meV in the second, and that gain is counted. One that runs out of steps may have up to 50 meV left. The size correction (after Kumagai and Oba) uses a static permittivity of 8.6 to 9.0 by axis. Of two sites it is on the one that is lowest at a charge of +1, by 0.05 eV in PBEsol. Its other charges were started only there, and on another site its levels may differ.", "The remaining notes are on the crystal's structure and ground state.", "r²SCAN puts Cu's and Ag's filled d levels too high, so such a compound's gap is typically 0.6 to 1.1 eV too narrow, and can close."], "caution": "Some of these results are doubtful; see the notes after them.", "values": {"host_band_gap_eV": 2.66, "stable_charges": [1, 0], "transition_levels": [{"charges": "+1/0", "above_valence_band_eV": 2.63, "below_conduction_band_eV": 0.04, "kind": "shallow donor"}], "formation_energy_with_fermi_level_at_valence_band_top_eV": {"+1": -0.89, "0": 1.74, "-1": 4.66}, "formation_energy_with_fermi_level_in_mid_gap_eV": 0.44, "growth_for_these_energies": {"favours_the_defect": "most", "chemical_potentials_from_elements_at_0_K_eV": {"Si": -1.35, "Ga": -1.45}, "in_equilibrium_with": ["the phases into which the crystal would decompose, in its place", "elemental Ag", "solid ZnS from the Materials Project", "solid AgGaS₂ from the Materials Project", "solid Cd₄SiS₆ from the Materials Project"]}}, "structure": {"cell": {"a": 6.421, "b": 6.683, "c": 7.917, "alpha": 90.15, "beta": 90.03, "gamma": 89.86}, "sites": [["Ag", "1a", 0, 0, 0], ["Ag", "1a", 0.4882, 0.3203, 0.515], ["Cd", "1a", 0.9903, 0.4999, 0.2605], ["Zn", "1a", 0.4889, 0.8412, 0.2557], ["Zn", "1a", 0.4868, 0.833, 0.7584], ["Zn", "1a", 0.9888, 0.4995, 0.7581], ["Ga", "1a", 0.4896, 0.3445, 1.0032], ["Ga", "1a", 0.985, 0.9879, 0.5137], ["S", "1a", 0.3424, 0.9647, 0.5087], ["S", "1a", 0.3532, 0.5067, 0.775], ["S", "1a", 0.3851, 0.5047, 0.2431], ["S", "1a", 0.3915, 0.0129, 0.0058], ["S", "1a", 0.8438, 0.3524, 0.9934], ["S", "1a", 0.8523, 0.8547, 0.2726], ["S", "1a", 0.8528, 0.823, 0.7412], ["S", "1a", 0.8839, 0.3138, 0.5241]], "relaxed_in": "r²SCAN", "starting_structure": "a calculated one from the Materials Project"}, "ground_state": {"method": "r²SCAN", "program": "our DFT code", "energy_above_hull_meV_per_atom": 8, "magnetic_order": "none"}, "notes_on_the_results": {"notes": ["Aligned by the mean electrostatic potential, HSE06's valence-band top lies 0.47 eV below r²SCAN's, and its conduction-band bottom 0.21 eV above r²SCAN's, whose gap is 1.99 eV with the supercell's settings. Unless it is said below, a deep level stays put while those edges move, so its depth changes by that edge's shift.", "The level (+1/0) is shallow: no deeper state of its electron was found by a search that began in PBEsol, and a hydrogen-like model with a calculated band mass of 0.2 free-electron masses binds it by roughly 0.035 eV. No negative state was found to be stable in the gap (though the crossing (+1/−1) lies only 0.11 eV inside the conduction band).", "At a charge of +1, it has 4 S at 2.14 to 2.17 Å, where Ga had 4 S at 2.27 to 2.30 Å.", "At a charge of −1 it or the atoms near it can rearrange, but the best such structure that was found misses being stable by 0.26 eV where it comes nearest: it has 3 S at 2.27 Å, where Ga had 4 S at 2.27 to 2.30 Å (of which 1 S is now 3.71 Å away), and lies 1.5 Å off the site.", "These energies put the crystal 8 meV per atom above its competing phases of other formulas, which is within the functional's error, so it is taken as level with them, which narrows the chemical potentials' range or fixes them.", "With the Fermi level less than 0.89 eV above the valence-band top its energy is below zero, so it would form until it had pushed the Fermi level back.", "Only the nearest neighbours are listed, so longer bonds may be left out. HSE06 often makes so wide a gap too narrow, by a few tenths of an eV or, in the widest, by over 2 eV, so levels may lie further from one edge or both than is given, and one just inside the true gap may be missed. The edges' error also passes into the formation energies of charged states, and of those with a shallow or localised carrier."]}, "run_times": {"this_property": ["Our DFT code, r²SCAN single point (16 atoms, 36 k-points): 23 s on 4 vCPUs (AMD EPYC).", "Our DFT code, HSE06 single point with band energies (16 atoms, 36 k-points, bands at 1 k-point): 5.1 min on 16 vCPUs (AMD EPYC).", "Our DFT code, r²SCAN single point with band energies (16 atoms, 60 k-points, bands at 4 k-points): 17 s on 16 vCPUs (AMD EPYC).", "Our DFT code, r²SCAN DFPT Γ-point phonons, permittivity and Born charges with their ground state (16 atoms, 48 k-points, further k-points of its own for the field's response): 3.4 min on 16 vCPUs (AMD EPYC).", "pydefect, finite-size charge corrections, 13 runs: 2 to 3 s each on 4 vCPUs, summing to 30 s.", "Its runs, timed or not, include those on the perfect crystal, and any on an element, but not those behind its hull of competing phases."]}}